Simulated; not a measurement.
{"material": "amorphous SiO₂/largely crystalline HfO₂ with an oxide layer of 75% Mg and 25% V", "family": "dipole layers between amorphous silica and largely crystalline hafnia", "design": {"dopant": "V", "codopant": "Mg", "share": 75}, "added_cations_1e14_per_cm2": {"Mg": 5.44, "V": 1.81}, "method": "Learned potentials made this structure. NEP89 quenched the two films, and PET-MAD relaxed them, and then, with every mass set to 25 u, melted the middle of the stack at 5000 K, held it at 3200 K for 4.5 ps, cooled it to 1400 K in 9 ps and then to 100 K, and relaxed it. r²SCAN at 500 eV (PAW, Γ point, dipole correction) then relaxed it for up to 12 steps, towards 0.12 eV/Å. Atoms tagged 0 stayed where the potentials put them, and those tagged 2 moved as one body. The undoped stacks' and crystalline oxides' values were calculated beforehand in the DFT code, with the same PAW files. A threshold shift is the vacuum step of a blank, which is the same stack with a layer of HfO₂, less this stack's.", "check_against_measurements": "This method missed its check: for six elements, differences between mean shifts were 0.32 V off, where 0.25 was allowed and predicting no change gives 0.44. That supports a large change's direction, and not its size. The other quantities are unchecked. No measured shift was compared for V.", "limits": "There is no silicon channel, gate metal or fixed charge, and the layer was put at the interface by hand. The potentials have no explicit long-range electrostatics. PET-MAD's energies favour large dipoles more than r²SCAN's do, so it probably exaggerates differences between layers. The slab's free faces can set its gap. The melt's height is fixed by an assumed volume for each oxide, which the added thickness mostly repeats.", "note": "This is one small glass. Its step scatters from glass to glass by 0.6 to 1.2 V, depending on the layer, so only the mean of many is a prediction. A state's shares are as the DFT code divides it among the atoms, and another division would give other shares.", "zero_of_the_shifts": "The blank only adds HfO₂ to HfO₂, which should shift nothing, yet its vacuum step lies 0.26 ± 0.05 V from that of the stack with no layer, for an unknown cause. So the zero of these shifts is unsure by about that much, and those from the blank were mostly more negative than the measured ones.", "threshold_shift_of_all_cells_V": {"mean": -0.298, "standard_error": 0.081, "cells": 127, "mean_from_the_stack_with_no_layer": -0.029}, "left_out_of_the_mean_because": "the gap was under 0.2 eV", "r2SCAN": {"vacuum_step_hafnia_less_silica_eV": -1.565, "slab_gap_eV": 0.057, "highest_filled_state_shares": {"O": 0.94, "Si": 0.05, "Hf": 0.0, "Mg": 0.0, "V": 0.01}, "lowest_empty_state_shares": {"O": 0.24, "Si": 0.0, "Hf": 0.02, "Mg": 0.01, "V": 0.73}, "threshold_shift_V": 0.797, "largest_force_left_eV_per_angstrom": 0.069, "dopants": {"Mg": {"effective_coordination_number": 4.08, "oxygen_bond_angstrom": 1.993, "share_of_its_oxygens_on_Si": 0.71, "share_of_its_oxygens_on_Hf": 0.5}, "V": {"effective_coordination_number": 3.78, "oxygen_bond_angstrom": 1.724, "share_of_its_oxygens_on_Si": 0.38, "share_of_its_oxygens_on_Hf": 0.5}}, "Si_O_Si_bridges": 39, "oxygens_on_one_Si": 19, "O_O_bonds": 0}, "structure_from_the_learned_potentials": {"cell_angstrom": [10.5, 10.5, 29.0], "elements": "O Si Si O O Si Si O O Si O O O O O O Si Si O O O O O Si O O O O O Si O O Si Si Si O O O O O Si O Si O O Si O Si O O O O O O Si Si Si O Si O Si O O O O O Si Si Si O O O O O Hf O O O O O Hf O Hf O Hf O O O O Hf O O O O O Hf O Hf Hf O Hf O O Hf Hf O O O O Hf O O Hf O O Hf Hf O Hf Hf O Hf Hf O O O Hf O O O O Hf O Hf O O Hf Hf O O O O O O O O Mg V O Mg O O O V O Mg Mg O O Mg O Mg O", "tags": "1000100101101101111100110000111110100111001011001001100111001011001001112222122121212212112222211222212112121122122112121111112121122112221111111111111111111111111", "positions_angstrom": [[0.899, 4.746, 10.051], [0.858, 0.258, 6.741], [0.683, 7.931, 6.393], [0.767, 7.976, 8.023], [5.055, 2.211, 11.607], [5.648, 7.048, 6.648], [1.409, 3.101, 6.806], [6.24, 7.429, 16.384], [6.904, 7.275, 5.595], [2.761, 10.373, 16.546], [2.115, 7.056, 10.717], [8.52, 2.298, 8.268], [10.109, 8.881, 15.786], [5.775, 10.19, 11.867], [2.857, 6.079, 8.113], [2.685, 8.639, 12.72], [5.343, 6.217, 15.609], [6.285, 1.209, 11.747], [7.645, 8.442, 11.809], [1.96, 9.442, 10.363], [10.346, 3.455, 6.548], [1.143, 9.414, 5.859], [2.107, 10.052, 15.103], [8.283, 8.707, 13.31], [4.306, 6.373, 5.992], [8.108, 4.556, 7.047], [7.948, 8.412, 7.68], [8.141, 2.042, 5.795], [1.107, 6.093, 18.579], [7.876, 2.752, 9.687], [9.7, 6.089, 11.685], [2.826, 2.782, 12.847], [5.801, 5.798, 12.606], [8.178, 8.204, 6.059], [5.892, 8.699, 11.215], [1.36, 10.481, 8.264], [1.685, 6.778, 5.865], [1.058, 2.334, 10.974], [6.697, 9.017, 9.703], [6.178, 5.78, 14.195], [8.206, 0.493, 6.349], [6.148, 6.028, 7.796], [7.36, 0.848, 14.512], [6.993, 0.261, 7.444], [0.986, 0.766, 12.987], [2.957, 8.404, 11.182], [1.627, 2.932, 8.393], [8.802, 3.104, 6.872], [10.063, 9.209, 10.03], [5.395, 8.51, 7.377], [6.852, 3.969, 9.298], [8.877, 3.647, 10.656], [4.686, 4.714, 12.274], [9.749, 0.4, 6.863], [2.838, 5.842, 6.519], [1.748, 3.358, 9.909], [8.549, 5.204, 10.976], [7.314, 5.297, 12.05], [6.639, 9.308, 8.112], [1.596, 1.596, 6.173], [1.268, 2.312, 12.622], [2.412, 4.269, 6.233], [5.541, 7.27, 12.057], [7.234, 1.487, 10.424], [9.667, 7.594, 5.87], [8.064, 9.692, 5.354], [3.943, 3.341, 11.818], [0.899, 9.18, 9.114], [7.376, 5.182, 8.364], [8.236, 6.052, 9.539], [7.152, 1.538, 13.038], [3.271, 3.606, 10.37], [4.804, 6.538, 21.835], [4.474, 8.287, 23.645], [3.326, 10.038, 23.22], [7.283, 4.788, 23.599], [9.162, 3.038, 17.537], [9.727, 8.29, 23.643], [7.326, 10.041, 21.64], [3.639, 8.602, 19.383], [0.662, 1.288, 22.113], [8.055, 3.859, 14.889], [5.918, 4.787, 22.121], [0.901, 1.12, 20.006], [3.328, 3.037, 23.217], [2.031, 4.793, 23.596], [8.743, 6.568, 17.689], [7.332, 6.532, 21.638], [3.99, 3.36, 18.198], [8.44, 8.034, 16.356], [4.802, 3.038, 21.826], [4.8, 10.04, 21.835], [10.053, 6.541, 21.83], [2.029, 1.288, 23.586], [9.726, 4.793, 23.646], [2.261, 10.093, 19.63], [3.41, 4.928, 19.951], [8.582, 6.538, 23.223], [5.917, 1.29, 22.124], [9.724, 1.284, 23.641], [8.58, 3.039, 23.228], [6.36, 1.435, 15.576], [2.076, 3.042, 21.633], [10.199, 4.894, 17.935], [5.022, 1.468, 18.189], [7.332, 3.038, 21.641], [8.823, 4.768, 19.613], [10.052, 3.042, 21.837], [6.361, 1.358, 20.008], [5.073, 8.316, 17.929], [10.046, 10.038, 21.825], [7.285, 8.288, 23.591], [9.839, 3.132, 15.286], [2.076, 10.035, 21.632], [2.081, 6.537, 21.633], [7.76, 2.928, 19.412], [0.132, 10.468, 14.791], [4.471, 1.292, 23.645], [7.602, 10.009, 19.422], [3.328, 6.537, 23.221], [3.655, 9.007, 16.669], [0.092, 1.626, 18.164], [2.527, 6.852, 19.59], [3.583, 1.153, 19.569], [8.839, 8.443, 20.004], [3.982, 6.763, 15.051], [0.667, 4.792, 22.118], [5.474, 4.914, 16.564], [2.033, 8.29, 23.59], [1.74, 5.294, 12.631], [1.182, 8.348, 20.066], [8.58, 10.037, 23.222], [7.282, 1.292, 23.6], [8.021, 6.77, 19.648], [8.137, 9.464, 17.58], [4.473, 4.784, 23.64], [0.666, 8.291, 22.115], [5.914, 8.289, 22.121], [4.132, 6.444, 18.176], [8.846, 1.174, 19.27], [6.071, 4.795, 19.78], [1.585, 10.431, 17.729], [5.816, 10.13, 18.221], [6.34, 7.973, 19.619], [6.522, 2.836, 17.922], [0.978, 3.341, 18.606], [8.507, 8.127, 9.975], [1.04, 5.875, 11.352], [9.739, 9.381, 13.1], [3.104, 8.367, 14.599], [7.366, 9.685, 14.283], [8.928, 1.159, 14.823], [8.384, 7.381, 14.25], [4.66, 4.824, 18.711], [4.385, 8.622, 10.499], [0.527, 9.878, 11.739], [6.574, 3.335, 16.032], [3.715, 1.131, 16.705], [0.472, 1.566, 16.125], [2.592, 2.942, 19.69], [0.229, 3.177, 13.489], [8.186, 5.501, 13.997], [10.445, 4.873, 15.99]]}, "structure_after_r2SCAN": {"cell_angstrom": [10.5, 10.5, 29.0], "elements": "O Si Si O O Si Si O O Si O O O O O O Si Si O O O O O Si O O O O O Si O O Si Si Si O O O O O Si O Si O O Si O Si O O O O O O Si Si Si O Si O Si O O O O O Si Si Si O O O O O Hf O O O O O Hf O Hf O Hf O O O O Hf O O O O O Hf O Hf Hf O Hf O O Hf Hf O O O O Hf O O Hf O O Hf Hf O Hf Hf O Hf Hf O O O Hf O O O O Hf O Hf O O Hf Hf O O O O O O O O Mg V O Mg O O O V O Mg Mg O O Mg O Mg O", "tags": "1000100101101101111100110000111110100111001011001001100111001011001001112222122121212212112222211222212112121122122112121111112121122112221111111111111111111111111", "positions_angstrom": [[1.072, 4.731, 10.176], [0.858, 0.258, 6.741], [0.683, 7.931, 6.393], [0.767, 7.976, 8.023], [5.334, 2.376, 11.716], [5.648, 7.048, 6.648], [1.409, 3.101, 6.806], [6.711, 7.471, 16.282], [6.904, 7.275, 5.595], [3.265, 10.474, 16.45], [2.13, 7.095, 10.725], [8.52, 2.298, 8.268], [10.588, 8.822, 15.603], [5.843, 10.274, 11.914], [2.857, 6.079, 8.113], [2.856, 8.57, 12.777], [5.738, 6.294, 15.576], [6.46, 1.256, 11.827], [7.76, 8.56, 11.796], [1.936, 9.454, 10.4], [10.346, 3.455, 6.548], [1.143, 9.414, 5.859], [2.521, 10.125, 15.062], [8.478, 8.805, 13.26], [4.306, 6.373, 5.992], [8.108, 4.556, 7.047], [7.948, 8.412, 7.68], [8.141, 2.042, 5.795], [1.719, 6.174, 18.499], [7.903, 2.763, 9.68], [9.756, 6.003, 11.741], [3.028, 2.854, 12.807], [5.932, 5.866, 12.58], [8.178, 8.204, 6.059], [5.934, 8.786, 11.239], [1.36, 10.481, 8.264], [1.685, 6.778, 5.865], [1.261, 2.279, 10.928], [6.703, 9.046, 9.706], [6.457, 5.794, 14.125], [8.206, 0.493, 6.349], [6.148, 6.028, 7.796], [7.703, 0.883, 14.564], [6.993, 0.261, 7.444], [1.296, 0.768, 12.932], [2.974, 8.436, 11.218], [1.627, 2.932, 8.393], [8.802, 3.104, 6.872], [10.032, 9.315, 9.963], [5.395, 8.51, 7.377], [6.852, 3.969, 9.298], [8.959, 3.646, 10.589], [4.755, 4.849, 12.245], [9.749, 0.4, 6.863], [2.838, 5.842, 6.519], [1.912, 3.369, 9.883], [8.63, 5.196, 10.907], [7.366, 5.3, 11.924], [6.639, 9.308, 8.112], [1.596, 1.596, 6.173], [1.508, 2.325, 12.567], [2.412, 4.269, 6.233], [5.681, 7.354, 12.079], [7.358, 1.481, 10.461], [9.667, 7.594, 5.87], [8.064, 9.692, 5.354], [4.134, 3.425, 11.782], [0.899, 9.18, 9.114], [7.376, 5.182, 8.364], [8.306, 6.055, 9.494], [7.406, 1.53, 13.083], [3.46, 3.562, 10.314], [5.469, 6.626, 21.736], [5.139, 8.376, 23.547], [3.99, 10.126, 23.121], [7.947, 4.876, 23.5], [9.728, 3.124, 17.489], [10.392, 8.379, 23.544], [7.99, 10.13, 21.541], [4.264, 8.696, 19.32], [1.326, 1.376, 22.014], [8.501, 4.04, 14.853], [6.583, 4.875, 22.022], [1.538, 1.222, 19.924], [3.993, 3.126, 23.118], [2.695, 4.882, 23.497], [9.308, 6.582, 17.571], [7.996, 6.62, 21.539], [4.582, 3.438, 18.103], [8.924, 8.008, 16.231], [5.466, 3.126, 21.728], [5.465, 10.129, 21.736], [10.717, 6.63, 21.731], [2.694, 1.376, 23.487], [10.391, 4.882, 23.547], [2.885, 10.183, 19.533], [4.035, 5.008, 19.851], [9.246, 6.626, 23.124], [6.581, 1.378, 22.025], [10.389, 1.372, 23.542], [9.244, 3.127, 23.129], [6.768, 1.544, 15.666], [2.741, 3.13, 21.534], [10.823, 4.968, 17.86], [5.629, 1.568, 17.986], [7.996, 3.127, 21.542], [9.459, 4.851, 19.549], [10.717, 3.13, 21.738], [7.001, 1.449, 19.894], [5.643, 8.446, 17.847], [10.71, 10.126, 21.726], [7.95, 8.376, 23.492], [10.242, 3.209, 15.275], [2.741, 10.123, 21.534], [2.745, 6.626, 21.534], [8.374, 3.01, 19.307], [0.521, 10.5, 14.72], [5.135, 1.381, 23.546], [8.204, 10.067, 19.313], [3.993, 6.625, 23.122], [4.176, 9.121, 16.608], [0.691, 1.695, 18.09], [3.154, 6.928, 19.496], [4.22, 1.212, 19.408], [9.449, 8.498, 19.874], [4.337, 6.809, 15.103], [1.332, 4.88, 22.02], [5.932, 5.0, 16.54], [2.698, 8.378, 23.491], [1.883, 5.402, 12.737], [1.815, 8.432, 19.973], [9.244, 10.126, 23.123], [7.947, 1.38, 23.502], [8.605, 6.832, 19.538], [8.653, 9.425, 17.466], [5.137, 4.872, 23.541], [1.33, 8.38, 22.016], [6.579, 8.378, 22.022], [4.744, 6.546, 18.112], [9.457, 1.214, 19.139], [6.713, 4.932, 19.682], [2.117, 10.527, 17.661], [6.407, 10.24, 18.108], [6.94, 8.085, 19.538], [7.098, 3.006, 17.849], [1.582, 3.41, 18.509], [8.517, 8.178, 9.922], [1.137, 5.894, 11.448], [9.894, 9.544, 13.016], [3.38, 8.355, 14.612], [7.617, 9.732, 14.334], [9.276, 1.181, 14.841], [8.68, 7.442, 14.129], [5.295, 4.902, 18.592], [4.412, 8.693, 10.551], [0.449, 10.202, 11.55], [7.035, 3.484, 15.959], [4.205, 1.242, 16.587], [0.89, 1.592, 16.024], [3.227, 3.016, 19.579], [0.446, 3.181, 13.395], [8.49, 5.571, 13.742], [11.065, 4.86, 15.921]]}, "run_times": ["melt and quench of 2 cells with the learned potential PET-MAD, 64 runs (163 atoms): 3,228 to 6,364 s each on 4 vCPUs (AMD EPYC, Intel Xeon).", "r²SCAN relaxation, 128 runs (163 atoms): 107 to 753 s each on 16 vCPUs (AMD EPYC, Intel Xeon).", "HSE06 single point, 4 runs (163 atoms): 547 to 902 s each on 16 vCPUs (AMD EPYC, Intel Xeon)."]}